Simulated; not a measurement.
{"formula": "MgHfZr", "space_group": "I4mm", "property": "Bader charges", "method": {"name": "r²SCAN, with Bader's analysis of the density", "program": "our DFT code", "known_error": "In our tests on over 100 crystals, our DFT code's and VASP's mean charges of an element differed by 0.01 e in the median, and by about 0.3 e at most, in perchlorates, where our DFT code's match a calculation with all the electrons."}, "notes": ["A Bader charge is not an oxidation state: in a salt it's usually smaller, and in an alloy it also counts how the atoms share the space.", "Our own script averages the atoms' charges, and gives any maximum of the density on a bond between two like atoms of a non-metal or metalloid to those atoms.", "Electrons between the atoms, as in an electride, count as an atom's unless the density has a maximum there.", "The values leave out spin–orbit coupling."], "structure": {"cell": {"a": 3.074, "c": 14.616}, "sites": [["Mg", "2a", 0, 0, 0], ["Hf", "2a", 0, 0, 0.3263], ["Zr", "2a", 0, 0, 0.6776]], "relaxed_in": "r²SCAN", "starting_structure": "a calculated one from the Alexandria database"}, "values": {"mean_charges_e": {"Mg": 1.12, "Hf": -1.08, "Zr": -0.04}, "mean_basin_volumes_Å3": {"Mg": 10.6, "Hf": 32.8, "Zr": 25.7}}, "ground_state": {"method": "r²SCAN", "program": "our DFT code", "energy_above_hull_meV_per_atom": 28, "magnetic_order": "none"}, "run_times": {"this_property": ["Our DFT code, r²SCAN single point with Bader charges (3 atoms, 3,125 k-points): 36 s on 4 vCPUs (AMD EPYC)."]}}